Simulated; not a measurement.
{"formula": "Rb3Eu(BO3)2", "space_group": "Pnnm", "property": "electric field gradients and quadrupole couplings", "method": {"name": "r²SCAN", "program": "dft", "known_error": "In our tests on 74 crystals, none a known magnet or with a U, 83 quadrupole couplings lay typically 10% from the measured ones, but small ones can be far off, and in four salts with nearly degenerate d orbitals Fe's Mössbauer splittings were mostly 1.6 to 3 times too large."}, "notes": ["The gradients are for atoms at rest. Vzz is the tensor's principal value of largest size. A coupling is the size of eQVzz/h, for the isotope's tabulated quadrupole moment Q (Stone, IAEA, INDC(NDS)-0833, 2021). A site's number counts its element's sites in the structure's order.", "Spin–orbit coupling is left out, which can move the gradients at and beside Eu. In our tests it moved some heavy elements' by next to nothing, and Bi's in Bi₂Se₃ by over half.", "The gradients are those of the magnetic state, whose order, uneven filling of the orbitals or slight distortion can give a site a gradient or an asymmetry that the structure's symmetry forbids. Where it makes a site's atoms differ, the largest is given. An NQR line leaves out the hyperfine field of that order, which would split it.", "The remaining notes are on the crystal's structure and ground state.", "r²SCAN puts Eu's filled 4f levels too high, which narrows the gap of a compound of divalent Eu or closes it, and its volume can be 5% too small. It also binds trivalent Eu too weakly, by about 0.6 eV for each Eu atom beyond its usual error, in our test against measurement.", "Beside the open 4f shell of trivalent Ce, Eu or Yb, the gap in r²SCAN usually opens at the 4f levels, and was 4 to 8 times too narrow in our tests on five oxides.", "r²SCAN can choose the wrong magnetic order, or give one to a crystal that really has none."], "caution": "Some of these results are doubtful; see the notes after them.", "structure": {"cell": {"a": 7.104, "b": 9.61, "c": 5.695}, "sites": [["Rb", "2a", 0, 0, 0], ["Rb", "4g", 0.2298, 0.3335, 0], ["Eu", "2d", 0, 0.5, 0.5], ["B", "4g", 0.2305, 0.6672, 0], ["O", "4g", 0.3074, 0.7997, 0], ["O", "8h", 0.191, 0.6009, 0.211]], "relaxed_in": "r²SCAN", "starting_structure": "a guess, made by putting other elements into another crystal's structure, and relaxing or resizing it with learned potentials"}, "values": {"sites": {"Rb1": {"Vzz_1e21_V_per_m2": -7.78, "asymmetry": 0.03, "isotope": "87Rb", "quadrupole_coupling_size_MHz": 25.1, "highest_NQR_line_MHz": 12.6}, "Rb2": {"Vzz_1e21_V_per_m2": 13.7, "asymmetry": 0.1, "isotope": "87Rb", "quadrupole_coupling_size_MHz": 44.3, "highest_NQR_line_MHz": 22.2}, "Eu": {"Vzz_1e21_V_per_m2": null}, "B": {"Vzz_1e21_V_per_m2": 2.59, "asymmetry": 0.03, "Vzz_axis": "at 90° to its shortest bond (to O)", "isotope": "11B", "quadrupole_coupling_size_MHz": 2.54, "highest_NQR_line_MHz": 1.27}, "O1": {"Vzz_1e21_V_per_m2": -6.36, "asymmetry": 0.72, "isotope": "17O", "quadrupole_coupling_size_MHz": 3.94, "highest_NQR_line_MHz": 1.09}, "O2": {"Vzz_1e21_V_per_m2": -6.05, "asymmetry": 0.75, "isotope": "17O", "quadrupole_coupling_size_MHz": 3.74, "highest_NQR_line_MHz": 1.03}}}, "ground_state": {"method": "r²SCAN", "program": "dft", "energy_above_hull_meV_per_atom": 0, "magnetic_order": "ferromagnetic"}, "notes_on_the_results": {"notes": ["In 10²¹ V/m², Vzz comes out as −5.21 (asymmetry 0.93) at Eu. That isn't given as a value, since the f shell isn't half full, and this calculation can't be relied on for which of its orbitals are filled.", "Among the atoms of B, Vzz lies along 2 different directions.", "By Löwdin's projections, B's p orbital along the axis of Vzz holds 0.60 electrons, and the two across it 0.65 each on average. These counts move charge from anions to cations, so they compare only between sites with like neighbours, and to about 0.03 electron. In our tests an imbalance of under 0.2 electron followed the gradient poorly.", "Where the asymmetry is near 1, Vzz's sign and axis say little.", "The remaining notes are on the crystal's structure and ground state.", "Its Eu has a moment of about 6 μB, which marks it as trivalent, or nearly so. The real trivalent ion has no moment in its ground state, since its orbital moment, which is left out here, cancels its spin. r²SCAN also puts its one empty majority-spin 4f level at or just above the Fermi level, which closes any real gap or makes it far too narrow."]}, "run_times": {"this_property": ["r²SCAN single point with electric field gradients (24 atoms, 128 k-points, spin-polarised): 8.0 min on 16 vCPUs (Intel Xeon).", "r²SCAN single point (24 atoms, 128 k-points, spin-polarised): 6.7 min on 16 vCPUs (Intel Xeon).", "Together these used 3.9 vCPU-hours."]}}